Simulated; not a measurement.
{"material": "amorphous SiO₂/largely crystalline HfO₂ with an oxide layer of 75% B and 25% Pm", "family": "dipole layers between amorphous silica and largely crystalline hafnia", "design": {"dopant": "B", "codopant": "Pm", "share": 25}, "added_cations_1e14_per_cm2": {"B": 5.44, "Pm": 1.81}, "method": "Learned potentials made this structure. NEP89 quenched the two films, and PET-MAD relaxed them, and then, with every mass set to 25 u, melted the middle of the stack at 5000 K, held it at 3200 K for 4.5 ps, cooled it to 1400 K in 9 ps and then to 100 K, and relaxed it. r²SCAN in our DFT code at 500 eV (PAW, Γ point, dipole correction) then relaxed it for up to 12 steps, towards 0.12 eV/Å. Atoms tagged 0 stayed where the potentials put them, and those tagged 2 moved as one body. The undoped stacks' and crystalline oxides' values were calculated beforehand in our DFT code, with the same PAW files. A threshold shift is the vacuum step of a blank, which is the same stack with a layer of HfO₂, less this stack's. The learned potential is poor for open 4f shells, so it melted La in place of Pm, and only the DFT relaxation tells the two apart. There Pm is trivalent, with its 4f electrons held in the core, so their levels are left out of the gap.", "check_against_measurements": "This method missed its check: for six elements, differences between mean shifts were 0.32 V off, where 0.25 was allowed and predicting no change gives 0.44. That supports a large change's direction, and not its size. The other quantities are unchecked. No measured shift was compared for B. No measured shift was compared for Pm.", "limits": "There is no silicon channel, gate metal or fixed charge, and the layer was put at the interface by hand. The potentials have no explicit long-range electrostatics. PET-MAD's energies favour large dipoles more than r²SCAN's do, so it probably exaggerates differences between layers. The slab's free faces can set its gap. The melt's height is fixed by an assumed volume for each oxide, which the added thickness mostly repeats.", "note": "This is one small glass. Its step scatters from glass to glass by 0.6 to 1.2 V, depending on the layer, so only the mean of many is a prediction. A state's shares are as our DFT code divides it among the atoms, and another division would give other shares.", "caution": "Some of these results are doubtful; see the notes after them.", "zero_of_the_shifts": "The blank only adds HfO₂ to HfO₂, which should shift nothing, yet its vacuum step lies 0.26 ± 0.05 V from that of the stack with no layer, for an unknown cause. So the zero of these shifts is unsure by about that much, and those from the blank were mostly more negative than the measured ones.", "threshold_shift_of_all_cells_V": {"mean": -0.311, "standard_error": 0.077, "cells": 128, "mean_from_the_stack_with_no_layer": -0.047}, "r2SCAN": {"vacuum_step_hafnia_less_silica_eV": -0.795, "slab_gap_eV": 4.306, "highest_filled_state_shares": {"O": 0.95, "Si": 0.04, "Hf": 0.0, "B": 0.0, "Pm": 0.01}, "lowest_empty_state_shares": {"O": 0.4, "Si": 0.0, "Hf": 0.6, "B": 0.0, "Pm": 0.0}, "threshold_shift_V": -0.764, "largest_force_left_eV_per_angstrom": 0.034, "dopants": {"B": {"effective_coordination_number": 2.81, "oxygen_bond_angstrom": 1.35, "share_of_its_oxygens_on_Si": 0.33, "share_of_its_oxygens_on_Hf": 0.47}, "Pm": {"effective_coordination_number": 5.51, "oxygen_bond_angstrom": 2.351, "share_of_its_oxygens_on_Si": 0.45, "share_of_its_oxygens_on_Hf": 0.55}}, "Si_O_Si_bridges": 43, "oxygens_on_one_Si": 10, "O_O_bonds": 0}, "structure_from_the_learned_potentials": {"cell_angstrom": [10.5, 10.5, 29.0], "elements": "O O Si O O O O Si Si O O Si O O O Si O O Si Si Si O O Si O O O Si O O Si Si O O O O O Si Si O O O Si Si O O Si O O Si O O O O O O O O O Si O Si Si O O O O Si Si O O Si O Hf O Hf O Hf Hf O O Hf Hf O O O O Hf O O O O O O O Hf O Hf O Hf O Hf O O Hf O O Hf O O O Hf O Hf O O O O O Hf O O O Hf O O O O Hf Hf O Hf Hf Hf O O O Hf O O O O O Hf O O O B Pm O O B O O B B B Pm O O O O B O", "tags": "01110100010100111001001000001100110001001010111011101010000110101111011111221112112122221122211211111212211122222222111112111212122112122221122211111111111111111111", "positions_angstrom": [[2.293, 9.936, 7.327], [8.12, 0.6, 9.821], [4.466, 5.442, 12.064], [3.124, 5.396, 11.052], [10.026, 10.475, 7.533], [1.074, 4.901, 17.783], [7.614, 9.796, 6.224], [3.198, 8.731, 6.733], [0.568, 2.601, 8.8], [4.793, 9.414, 12.882], [9.346, 1.275, 5.436], [5.769, 9.016, 11.618], [1.461, 1.271, 8.808], [9.196, 4.045, 5.567], [5.914, 10.448, 10.854], [6.332, 6.554, 9.92], [7.655, 1.51, 17.365], [6.15, 9.936, 8.379], [1.002, 10.329, 8.227], [8.135, 0.701, 13.506], [3.392, 6.002, 7.609], [3.493, 7.612, 7.886], [7.297, 3.28, 15.495], [0.441, 7.893, 5.933], [5.853, 1.203, 6.418], [0.282, 7.858, 7.574], [1.754, 5.787, 7.676], [6.083, 5.442, 6.875], [7.946, 6.704, 10.104], [5.534, 7.921, 10.414], [0.398, 6.431, 8.385], [9.341, 2.633, 6.356], [9.289, 5.847, 12.194], [3.618, 2.912, 10.528], [2.081, 8.043, 5.661], [0.166, 2.857, 7.258], [4.703, 9.292, 6.251], [2.981, 4.234, 9.873], [6.062, 10.117, 6.763], [10.09, 9.16, 5.352], [4.433, 1.386, 12.388], [6.029, 2.026, 8.878], [3.609, 2.718, 12.15], [9.2, 10.286, 6.127], [1.017, 9.324, 9.538], [1.476, 3.827, 9.39], [0.383, 9.347, 11.003], [9.614, 5.577, 7.789], [10.411, 0.342, 11.28], [4.952, 0.43, 13.574], [9.839, 2.497, 9.884], [6.267, 6.156, 8.318], [4.493, 3.967, 12.8], [4.55, 5.86, 6.408], [1.497, 8.874, 12.157], [10.116, 6.56, 5.421], [7.469, 5.895, 6.102], [5.995, 3.833, 6.879], [8.076, 2.392, 7.336], [6.522, 0.556, 9.501], [4.482, 6.557, 13.224], [9.087, 5.544, 6.212], [9.201, 1.315, 10.782], [3.85, 4.76, 8.579], [9.653, 8.334, 11.233], [2.348, 2.571, 16.376], [5.74, 5.475, 10.992], [9.344, 6.779, 10.872], [6.465, 2.39, 7.361], [8.877, 1.358, 14.791], [0.166, 6.419, 9.969], [8.359, 2.197, 16.122], [6.41, 6.94, 19.543], [7.961, 0.673, 19.25], [4.651, 0.551, 21.639], [8.143, 1.812, 23.218], [0.945, 7.377, 17.584], [1.288, 5.994, 19.496], [10.158, 3.504, 18.343], [6.389, 2.964, 23.647], [8.524, 7.347, 13.869], [9.803, 8.457, 18.324], [9.889, 4.398, 22.116], [6.394, 4.398, 20.004], [4.65, 5.8, 21.633], [9.896, 0.522, 23.592], [1.14, 0.556, 21.634], [4.645, 7.06, 23.215], [8.318, 7.129, 17.781], [8.537, 1.663, 12.232], [9.899, 8.213, 23.645], [8.146, 8.528, 21.832], [4.648, 8.527, 21.826], [6.41, 9.994, 19.978], [2.162, 2.704, 12.815], [4.644, 1.812, 23.218], [9.955, 7.111, 19.759], [4.682, 5.762, 19.312], [8.732, 9.684, 13.506], [2.766, 8.633, 17.859], [8.097, 9.586, 18.004], [1.141, 1.813, 23.217], [8.258, 4.965, 14.114], [1.14, 3.28, 21.825], [1.142, 7.063, 23.212], [2.822, 10.124, 19.923], [4.694, 9.384, 18.104], [6.444, 8.135, 17.742], [6.4, 0.522, 23.59], [4.643, 3.274, 21.823], [2.893, 5.771, 23.577], [9.896, 9.65, 22.118], [8.139, 5.806, 21.634], [2.892, 4.393, 22.113], [8.141, 3.279, 21.827], [1.135, 5.804, 21.632], [4.319, 0.909, 14.948], [2.903, 4.772, 19.992], [5.012, 6.574, 17.5], [4.76, 6.762, 15.304], [0.539, 4.927, 14.927], [2.893, 8.21, 23.643], [9.694, 1.791, 19.399], [4.668, 0.426, 19.457], [2.991, 7.204, 19.241], [6.394, 5.771, 23.591], [6.149, 2.028, 19.44], [6.393, 8.212, 23.648], [1.624, 6.056, 16.016], [6.399, 9.646, 22.121], [8.151, 0.555, 21.636], [0.922, 0.576, 19.559], [8.215, 5.878, 19.44], [6.392, 4.397, 22.117], [6.141, 8.106, 15.806], [9.891, 2.964, 23.645], [2.893, 0.521, 23.585], [8.145, 7.06, 23.219], [2.892, 2.962, 23.643], [3.366, 5.183, 15.71], [9.806, 9.823, 19.944], [1.146, 8.53, 21.821], [9.89, 5.772, 23.587], [2.896, 9.646, 22.118], [3.744, 1.552, 18.002], [10.098, 4.637, 20.044], [1.314, 7.408, 14.202], [8.664, 6.066, 13.408], [0.776, 2.829, 14.537], [1.545, 2.236, 18.589], [6.57, 0.673, 13.715], [5.913, 3.365, 19.174], [1.042, 9.842, 17.965], [6.07, 5.173, 15.164], [8.111, 8.494, 13.237], [2.549, 2.122, 17.633], [1.415, 8.116, 13.203], [4.651, 3.066, 15.906], [8.393, 4.386, 18.174], [5.072, 3.892, 18.243], [9.819, 2.755, 16.508], [7.101, 8.424, 12.334], [7.236, 4.563, 14.932], [3.081, 7.809, 16.094]]}, "structure_after_r2SCAN": {"cell_angstrom": [10.5, 10.5, 29.0], "elements": "O O Si O O O O Si Si O O Si O O O Si O O Si Si Si O O Si O O O Si O O Si Si O O O O O Si Si O O O Si Si O O Si O O Si O O O O O O O O O Si O Si Si O O O O Si Si O O Si O Hf O Hf O Hf Hf O O Hf Hf O O O O Hf O O O O O O O Hf O Hf O Hf O Hf O O Hf O O Hf O O O Hf O Hf O O O O O Hf O O O Hf O O O O Hf Hf O Hf Hf Hf O O O Hf O O O O O Hf O O O B Pm O O B O O B B B Pm O O O O B O", "tags": "01110100010100111001001000001100110001001010111011101010000110101111011111221112112122221122211211111212211122222222111112111212122112122221122211111111111111111111", "positions_angstrom": [[2.293, 9.936, 7.327], [8.126, 0.587, 9.702], [4.411, 5.441, 11.982], [3.067, 5.384, 10.999], [10.026, 10.475, 7.533], [1.085, 5.203, 17.377], [7.614, 9.796, 6.224], [3.198, 8.731, 6.733], [0.568, 2.601, 8.8], [4.803, 9.451, 12.899], [9.346, 1.275, 5.436], [5.778, 9.013, 11.638], [1.461, 1.271, 8.808], [9.196, 4.045, 5.567], [5.964, 10.434, 10.858], [6.332, 6.538, 9.924], [7.783, 1.81, 17.082], [6.15, 9.936, 8.379], [1.002, 10.329, 8.227], [8.143, 0.786, 13.368], [3.392, 6.002, 7.609], [3.493, 7.612, 7.886], [7.171, 3.395, 15.165], [0.441, 7.893, 5.933], [5.853, 1.203, 6.418], [0.282, 7.858, 7.574], [1.754, 5.787, 7.676], [6.083, 5.442, 6.875], [7.945, 6.678, 10.118], [5.559, 7.911, 10.432], [0.398, 6.431, 8.385], [9.341, 2.633, 6.356], [9.389, 5.942, 12.182], [3.671, 2.918, 10.455], [2.081, 8.043, 5.661], [0.166, 2.857, 7.258], [4.703, 9.292, 6.251], [2.969, 4.22, 9.842], [6.062, 10.117, 6.763], [10.09, 9.16, 5.352], [4.455, 1.389, 12.3], [6.029, 2.026, 8.878], [3.579, 2.684, 12.067], [9.2, 10.286, 6.127], [1.036, 9.329, 9.524], [1.468, 3.823, 9.379], [0.35, 9.426, 10.956], [9.614, 5.577, 7.789], [10.366, 0.422, 11.179], [4.981, 0.503, 13.542], [9.796, 2.563, 9.818], [6.267, 6.156, 8.318], [4.378, 3.981, 12.788], [4.55, 5.86, 6.408], [1.45, 9.076, 12.154], [10.116, 6.56, 5.421], [7.469, 5.895, 6.102], [5.995, 3.833, 6.879], [8.076, 2.392, 7.336], [6.515, 0.553, 9.49], [4.435, 6.657, 13.01], [9.087, 5.544, 6.212], [9.149, 1.361, 10.666], [3.85, 4.76, 8.579], [9.631, 8.4, 11.152], [2.331, 2.867, 15.864], [5.703, 5.423, 10.934], [9.36, 6.827, 10.84], [6.465, 2.39, 7.361], [8.948, 1.541, 14.555], [0.181, 6.441, 9.96], [8.376, 2.47, 15.789], [6.473, 7.317, 19.151], [8.049, 0.968, 18.912], [4.702, 0.921, 21.201], [8.194, 2.183, 22.78], [1.059, 7.68, 17.287], [1.34, 6.348, 19.07], [10.149, 3.83, 17.962], [6.44, 3.334, 23.209], [8.637, 7.461, 13.851], [9.87, 8.775, 17.898], [9.94, 4.768, 21.678], [6.433, 4.763, 19.573], [4.701, 6.171, 21.196], [9.946, 0.892, 23.154], [1.19, 0.926, 21.197], [4.696, 7.43, 22.777], [8.382, 7.456, 17.36], [8.431, 1.737, 12.063], [9.949, 8.584, 23.207], [8.197, 8.899, 21.394], [4.698, 8.898, 21.389], [6.437, 10.346, 19.553], [2.088, 2.612, 12.598], [4.694, 2.183, 22.78], [9.998, 7.478, 19.361], [4.736, 6.116, 18.91], [8.774, 9.786, 13.395], [2.841, 8.978, 17.461], [8.161, 9.904, 17.621], [1.191, 2.183, 22.779], [8.418, 5.081, 14.112], [1.19, 3.65, 21.388], [1.193, 7.434, 22.774], [2.879, 10.504, 19.472], [4.749, 9.77, 17.668], [6.527, 8.515, 17.369], [6.45, 0.892, 23.152], [4.693, 3.645, 21.385], [2.943, 6.141, 23.139], [9.946, 10.02, 21.681], [8.189, 6.176, 21.197], [2.942, 4.764, 21.675], [8.191, 3.649, 21.39], [1.185, 6.174, 21.194], [4.388, 1.104, 14.875], [2.953, 5.116, 19.552], [5.095, 6.954, 17.131], [4.855, 7.062, 15.025], [0.78, 5.306, 14.403], [2.944, 8.581, 23.205], [9.756, 2.148, 19.052], [4.716, 0.815, 18.996], [3.079, 7.56, 18.859], [6.444, 6.141, 23.153], [6.183, 2.398, 19.018], [6.444, 8.582, 23.211], [1.72, 6.332, 15.709], [6.449, 10.016, 21.683], [8.202, 0.925, 21.199], [0.975, 0.915, 19.115], [8.252, 6.232, 19.013], [6.442, 4.768, 21.68], [6.247, 8.433, 15.425], [9.941, 3.335, 23.207], [2.944, 0.892, 23.148], [8.195, 7.431, 22.781], [2.942, 3.332, 23.205], [3.471, 5.467, 15.495], [9.862, 10.178, 19.51], [1.196, 8.9, 21.383], [9.94, 6.142, 23.149], [2.947, 10.016, 21.68], [3.752, 1.981, 17.56], [10.14, 5.005, 19.608], [0.965, 7.985, 14.367], [8.816, 6.186, 13.408], [0.724, 3.19, 14.217], [1.508, 2.548, 18.065], [6.6, 0.714, 13.646], [5.972, 3.726, 18.73], [1.097, 10.169, 17.531], [6.127, 5.417, 14.871], [8.146, 8.575, 13.222], [2.532, 2.454, 17.139], [1.224, 8.513, 13.292], [4.632, 3.402, 15.574], [8.387, 4.713, 17.778], [5.155, 4.258, 17.78], [9.776, 3.217, 16.067], [7.107, 8.429, 12.363], [7.252, 4.727, 14.729], [3.155, 8.093, 15.714]]}, "notes_on_the_results": {"known_limit": "Where our DFT code holds a lanthanide's 4f shell in the core, it uses pslibrary's PAW files with an added f projector. That projector was set by agreement with VASP, so a repeat in VASP isn't wholly independent. "}, "run_times": ["melt and quench of 2 cells with the learned potential PET-MAD, 64 runs (164 atoms): 3,337 to 7,454 s each on 4 vCPUs (AMD EPYC).", "r²SCAN relaxation in our DFT code, 128 runs (164 atoms): 127 to 736 s each on 16 vCPUs (AMD EPYC, Intel Xeon).", "HSE06 single point in our DFT code, 4 runs (164 atoms): 388 to 731 s each on 16 vCPUs (AMD EPYC, Intel Xeon)."]}